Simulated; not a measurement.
{"formula": "In4SeS5", "space_group": "Pmmn", "property": "phonon spectrum", "method": {"name": "harmonic phonons by finite displacements in r²SCAN+rVV10", "program": "Our DFT code for the forces and phonopy 4.13 for the interpolation, with our own scripts for the force constants and sums", "known_error": "In our tests of r²SCAN, 11 of 136 crystals with a measured structure had an imaginary mode, and in 7 crystals whose lowest mode was at 20i to 73i cm⁻¹, VASP's lay within 9 cm⁻¹ of it."}, "notes": ["The force constants are from frozen waves at 8 distinct wavevectors, on a superlattice that is at least 12 Å across.", "The LO–TO splitting is from Born charges and ε∞ found by perturbation theory in our DFT code with r²SCAN.", "The zone's boundary is listed only where a wave doubles the cell.", "The dispersion's lines are in the reciprocal axes of the conventional cell, and run from Γ up to the wave that doubles the primitive cell. A point with * is interpolated, which is least sure for the lowest branches, and can make a real mode imaginary. At ζ = 0 the longitudinal modes have their shift for that direction. A mode with * that lies below the lowest calculated one may be the interpolation's own error.", "A negative frequency is an imaginary one.", "Wavevectors q are in the reciprocal axes of the conventional cell."], "caution": "Some of these results are doubtful; see the notes after them.", "values": {"has_imaginary_modes": true, "most_imaginary_frequency_cm-1": -34, "most_imaginary_at": "Γ", "highest_frequency_cm-1": 391, "optical_frequencies_at_gamma_cm-1": [-34, -30, 47, 50, 50, 53, 56, 60, 67, 68, 73, 77, 82, 82, 82, 92, 99, 107, 118, 119, 120, 121, 129, 129, 148, 163, 166, 167, 171, 177, 186, 193, 194, 212, 214, 214, 216, 220, 220, 262, 265, 269, 270, 279, 282, 283, 292, 296, 307, 310, 313, 313, 345, 378, 379, 382, 386], "frequencies_at_zone_boundary_cm-1": {"q = (1/2, 0, 0)": [-31, -31, 33, 33, 38, 38, 59, 59, 59, 59, 61, 61, 83, 83, 87, 87, 93, 93, 101, 101, 111, 111, 123, 123, 126, 126, 141, 141, 150, 150, 175, 175, 179, 179, 196, 196, 212, 212, 222, 222, 240, 240, 256, 256, 268, 268, 287, 287, 299, 299, 304, 304, 322, 322, 331, 331, 378, 378, 385, 385], "q = (0, 0, 1/2)": [-29, -27, 28, 32, 41, 45, 51, 54, 55, 56, 59, 61, 65, 65, 76, 78, 87, 90, 98, 107, 116, 118, 118, 122, 126, 128, 133, 147, 162, 168, 176, 187, 187, 194, 194, 195, 206, 212, 213, 214, 217, 217, 253, 259, 260, 271, 273, 292, 292, 293, 301, 308, 309, 319, 321, 352, 371, 372, 380, 391], "q = (1/2, 0, 1/2)": [-28, -28, 22, 22, 52, 52, 53, 53, 70, 70, 73, 73, 76, 76, 90, 90, 107, 107, 108, 108, 111, 111, 112, 112, 120, 120, 145, 145, 156, 156, 167, 167, 177, 177, 201, 201, 206, 206, 222, 222, 251, 251, 257, 257, 267, 267, 275, 275, 297, 297, 307, 307, 315, 315, 334, 334, 371, 371, 384, 384], "q = (0, 1/2, 0)": [19, 19, 29, 29, 30, 30, 58, 58, 59, 59, 63, 63, 64, 64, 74, 74, 78, 78, 105, 105, 112, 112, 120, 120, 125, 125, 141, 141, 162, 162, 177, 177, 183, 183, 200, 200, 209, 209, 219, 219, 222, 222, 264, 264, 269, 269, 280, 280, 295, 295, 295, 295, 313, 313, 345, 345, 380, 380, 382, 382], "q = (1/2, 1/2, 0)": [20, 20, 28, 28, 41, 41, 44, 44, 70, 70, 70, 70, 79, 79, 84, 84, 92, 92, 100, 100, 116, 116, 120, 120, 129, 129, 144, 144, 149, 149, 171, 171, 178, 178, 196, 196, 212, 212, 222, 222, 246, 246, 248, 248, 268, 268, 294, 294, 296, 296, 308, 308, 320, 320, 331, 331, 381, 381, 381, 381], "q = (0, 1/2, 1/2)": [35, 35, 35, 35, 38, 38, 52, 52, 56, 56, 59, 59, 61, 61, 80, 80, 82, 82, 105, 105, 113, 113, 119, 119, 125, 125, 145, 145, 165, 165, 182, 182, 187, 187, 199, 199, 207, 207, 214, 214, 215, 215, 257, 257, 263, 263, 282, 282, 298, 298, 302, 302, 312, 312, 332, 332, 376, 376, 385, 385], "q = (1/2, 1/2, 1/2)": [35, 35, 38, 38, 48, 48, 52, 52, 70, 70, 72, 72, 85, 85, 85, 85, 88, 88, 105, 105, 118, 118, 118, 118, 119, 119, 150, 150, 151, 151, 169, 169, 175, 175, 202, 202, 206, 206, 222, 222, 250, 250, 260, 260, 262, 262, 279, 279, 295, 295, 314, 314, 319, 319, 319, 319, 379, 379, 381, 381]}, "dispersion_cm-1": {"(ζ, 0, 0)": {"ζ = 0": [-34, -30, 0, 0, 0, 47, 50, 50, 53, 56, 60, 67, 68, 73, 77, 82, 82, 82, 92, 99, 107, 118, 119, 120, 121, 129, 129, 148, 163, 166, 167, 171, 177, 186, 193, 194, 214, 214, 216, 219, 220, 220, 262, 269, 270, 279, 282, 283, 292, 296, 304, 310, 310, 313, 334, 345, 378, 379, 382, 386], "ζ = 1/4*": [-32, -31, 11, 20, 44, 51, 54, 55, 56, 60, 61, 61, 69, 79, 79, 86, 86, 86, 93, 103, 111, 112, 115, 124, 125, 126, 137, 143, 156, 162, 168, 171, 183, 192, 197, 205, 209, 212, 212, 217, 221, 221, 267, 268, 269, 274, 283, 287, 289, 300, 305, 307, 315, 317, 332, 341, 378, 378, 383, 386], "ζ = 1/2": [-31, -31, 33, 33, 38, 38, 59, 59, 59, 59, 61, 61, 83, 83, 87, 87, 93, 93, 101, 101, 111, 111, 123, 123, 126, 126, 141, 141, 150, 150, 175, 175, 179, 179, 196, 196, 212, 212, 222, 222, 240, 240, 256, 256, 268, 268, 287, 287, 299, 299, 304, 304, 322, 322, 331, 331, 378, 378, 385, 385]}, "(0, ζ, 0)": {"ζ = 0": [-30, 0, 0, 0, 22, 47, 50, 50, 53, 60, 67, 68, 73, 77, 82, 82, 82, 83, 92, 99, 107, 118, 120, 121, 125, 129, 129, 148, 166, 167, 171, 175, 177, 186, 194, 212, 213, 214, 214, 216, 220, 220, 262, 265, 269, 270, 279, 282, 284, 292, 296, 307, 313, 313, 345, 345, 378, 379, 382, 386], "ζ = 1/4*": [-19, 12, 15, 22, 32, 41, 44, 55, 57, 61, 66, 67, 67, 75, 77, 79, 80, 81, 98, 103, 107, 118, 118, 122, 124, 128, 134, 147, 162, 167, 173, 178, 179, 186, 194, 207, 209, 213, 217, 219, 220, 221, 262, 265, 269, 270, 279, 283, 286, 293, 296, 304, 313, 313, 345, 345, 378, 380, 382, 385], "ζ = 1/2": [19, 19, 29, 29, 30, 30, 58, 58, 59, 59, 63, 63, 64, 64, 74, 74, 78, 78, 105, 105, 112, 112, 120, 120, 125, 125, 141, 141, 162, 162, 177, 177, 183, 183, 200, 200, 209, 209, 219, 219, 222, 222, 264, 264, 269, 269, 280, 280, 295, 295, 295, 295, 313, 313, 345, 345, 380, 380, 382, 382]}, "(0, 0, ζ)": {"ζ = 0": [-34, -30, 0, 0, 0, 47, 50, 50, 53, 56, 60, 67, 68, 73, 77, 82, 82, 92, 94, 99, 110, 119, 120, 121, 128, 129, 129, 148, 163, 166, 171, 177, 183, 186, 193, 194, 212, 214, 214, 216, 220, 220, 262, 265, 269, 278, 279, 282, 283, 292, 296, 307, 310, 313, 313, 373, 378, 379, 382, 386], "ζ = 1/6*": [-35, -25, 13, 26, 43, 45, 47, 48, 50, 53, 61, 64, 67, 72, 73, 78, 87, 89, 95, 100, 110, 120, 121, 121, 122, 130, 132, 153, 157, 171, 173, 181, 183, 188, 193, 194, 209, 211, 212, 218, 220, 220, 260, 264, 267, 276, 277, 284, 286, 292, 298, 307, 310, 312, 316, 365, 376, 377, 384, 387], "ζ = 1/4*": [-34, -24, 21, 38, 41, 41, 46, 52, 55, 61, 61, 61, 66, 68, 70, 73, 91, 92, 93, 101, 111, 118, 119, 119, 123, 129, 142, 147, 163, 169, 174, 185, 186, 188, 193, 197, 204, 210, 213, 218, 219, 220, 258, 263, 264, 274, 275, 287, 288, 291, 300, 307, 310, 314, 318, 359, 375, 375, 383, 389], "ζ = 1/2": [-29, -27, 28, 32, 41, 45, 51, 54, 55, 56, 59, 61, 65, 65, 76, 78, 87, 90, 98, 107, 116, 118, 118, 122, 126, 128, 133, 147, 162, 168, 176, 187, 187, 194, 194, 195, 206, 212, 213, 214, 217, 217, 253, 259, 260, 271, 273, 292, 292, 293, 301, 308, 309, 319, 321, 352, 371, 372, 380, 391]}}, "density_of_states": {"bin_width_cm-1": 20, "percent_of_modes": [1, 4, 9, 9, 6, 8, 5, 4, 6, 5, 8, 3, 2, 6, 6, 6, 2, 1, 3, 4], "percent_imaginary": 1.8}, "mean_frequency_cm-1": null, "zero_point_energy_meV_per_atom": null, "vibrational_entropy_J_per_K_mol_atoms": null, "isochoric_heat_capacity_J_per_K_mol_atoms": null}, "structure": {"origin_choice": 2, "cell": {"a": 7.76, "b": 10.235, "c": 6.12}, "sites": [["In", "4e", 0.25, 0.5095, 0.0135], ["In", "4f", 0.0015, 0.25, 0.5058], ["Se", "2a", 0.25, 0.25, 0.7854], ["S", "2b", 0.25, 0.75, 0.2382], ["S", "8g", 0.004, 0.5639, 0.7522]], "relaxed_in": "r²SCAN+rVV10", "starting_structure": "a calculated one from the Alexandria database"}, "ground_state": {"method": "r²SCAN+rVV10", "program": "our DFT code", "energy_above_hull_meV_per_atom": 69, "magnetic_order": "none"}, "notes_on_the_results": {"notes": ["There are imaginary modes at 4 of the 8 wavevectors that were calculated. The lowest calculated mode is 34i cm⁻¹ at Γ. It has 88% of its kinetic energy on In and 11% on S. In moves furthest. So the crystal would distort at 0 K, unless zero-point motion prevents it. Heat can make such a structure stable, which harmonic phonons can't show.", "The optical frequencies at Γ are without the shift of the longitudinal modes, which takes none above the highest.", "The sums over the modes don't count as values, since they need every mode to be real. With every imaginary mode, which is 1.8% of all, taken as a real one of the same size, the sums over the zone give a mean frequency of 177 cm⁻¹, a zero-point energy of 32.9 meV per atom, and at 298 K an entropy of 35.8 and a heat capacity of 23.1 J/(K·mol of atoms).", "The remaining notes are on the crystal's structure and ground state.", "At its size, the gap in r²SCAN+rVV10 is typically 20 to 40% too narrow, by our tests, and can be under half the real one."]}, "run_times": {"this_property": ["Our DFT code, r²SCAN+rVV10 single point, 83 runs: from 17 s (20 atoms, 128 k-points) to 4.2 min (40 atoms, 64 k-points) on 16 vCPUs, summing to 1.7 h.", "Our DFT code, r²SCAN DFPT permittivity and Born charges with their ground state (20 atoms, 72 k-points, further k-points of its own for the field's response): 3.0 min on 16 vCPUs (AMD EPYC).", "phonopy, phonon spectrum and thermal properties from given force constants (20 atoms): 7 s on 4 vCPUs (Intel Xeon).", "phonopy, phonon density of states from given force constants (20 atoms): 1 s on 4 vCPUs (Intel Xeon).", "phonopy, phonon dispersion from given force constants (20 atoms): 2 s on 4 vCPUs (Intel Xeon).", "Together these used 29 vCPU-hours."]}}